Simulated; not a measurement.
{"formula": "Mg2HfFeRh4", "space_group": "P4/mmm", "property": "electric field gradients and quadrupole couplings", "method": {"name": "r²SCAN", "program": "dft", "known_error": "In our tests on 74 crystals, none a known magnet or with a U, 83 quadrupole couplings lay typically 10% from the measured ones, but small ones can be far off, and in four salts with nearly degenerate d orbitals Fe's Mössbauer splittings were mostly 1.6 to 3 times too large."}, "notes": ["The gradients are for atoms at rest. Vzz is the tensor's principal value of largest size. A coupling is the size of eQVzz/h, for the isotope's tabulated quadrupole moment Q (Stone, IAEA, INDC(NDS)-0833, 2021). A site's number counts its element's sites in the structure's order.", "Spin–orbit coupling is left out, which can move the gradients at and beside Hf. In our tests it moved some heavy elements' by next to nothing, and Bi's in Bi₂Se₃ by over half.", "The gradients are those of the magnetic state, whose order, uneven filling of the orbitals or slight distortion can give a site a gradient or an asymmetry that the structure's symmetry forbids. Where it makes a site's atoms differ, the largest is given. An NQR line leaves out the hyperfine field of that order, which would split it.", "The remaining notes are on the crystal's structure and ground state.", "r²SCAN puts the magnetic metals Cr, Fe and Co too low in energy beside many of their compounds, so one that has been made can seem unstable, most of all where that element is among its competing phases.", "r²SCAN can give a metal moments that are too large, or that the real one lacks, and can choose the wrong order."], "caution": "Some of these results are doubtful; see the notes after them.", "structure": {"cell": {"a": 4.373, "c": 6.208}, "sites": [["Mg", "1a", 0, 0, 0], ["Mg", "1d", 0.5, 0.5, 0.5], ["Hf", "1b", 0, 0, 0.5], ["Fe", "1c", 0.5, 0.5, 0], ["Rh", "4i", 0, 0.5, 0.2403]], "relaxed_in": "r²SCAN", "starting_structure": "a calculated one from the Open Quantum Materials Database"}, "values": {"sites": {"Mg1": {"Vzz_1e21_V_per_m2": -0.11, "asymmetry": 0.0, "Vzz_axis": "along c", "isotope": "25Mg", "quadrupole_coupling_size_MHz": 0.551, "highest_NQR_line_MHz": 0.165}, "Mg2": {"Vzz_1e21_V_per_m2": 0.11, "asymmetry": 0.0, "Vzz_axis": "along c", "isotope": "25Mg", "quadrupole_coupling_size_MHz": 0.532, "highest_NQR_line_MHz": 0.159}, "Hf": {"Vzz_1e21_V_per_m2": null}, "Fe": {"Vzz_1e21_V_per_m2": 0.06, "asymmetry": 0.0}, "Rh": {"Vzz_1e21_V_per_m2": -3.29, "asymmetry": 0.67}}}, "ground_state": {"method": "r²SCAN", "program": "dft", "energy_above_hull_meV_per_atom": 12, "magnetic_order": "ferromagnetic"}, "notes_on_the_results": {"notes": ["In 10²¹ V/m², Vzz comes out as +0.36 (asymmetry 0.00) at Hf. That isn't given as a value, since it changes much with the k-points.", "At Mg1, a coarser mesh of k-points changes the gradient by 9%.", "At Mg2, a coarser mesh of k-points changes the gradient by 5%.", "At Fe and Rh, a coarser mesh of k-points may change the gradient by up to a quarter, or by 0.04 × 10²¹ V/m² where it is small."]}, "run_times": {"this_property": ["r²SCAN single point with electric field gradients, 2 runs (8 atoms, spin-polarised): 40 s (1,620 k-points) and 66 s (3,380 k-points) on 16 vCPUs (AMD EPYC)."]}}